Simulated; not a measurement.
{"material": "amorphous SiO₂/largely crystalline HfO₂ with an oxide layer of 75% Pb and 25% Th", "family": "dipole layers between amorphous silica and largely crystalline hafnia", "design": {"dopant": "Pb", "codopant": "Th", "share": 25}, "added_cations_1e14_per_cm2": {"Pb": 5.44, "Th": 1.81}, "method": "Learned potentials made this structure. NEP89 quenched the two films, and PET-MAD relaxed them, and then, with every mass set to 25 u, melted the middle of the stack at 5000 K, held it at 3200 K for 4.5 ps, cooled it to 1400 K in 9 ps and then to 100 K, and relaxed it. r²SCAN at 500 eV (PAW, Γ point, dipole correction) then relaxed it for up to 12 steps, towards 0.12 eV/Å. Atoms tagged 0 stayed where the potentials put them, and those tagged 2 moved as one body. The undoped stacks' and crystalline oxides' values were calculated beforehand in the DFT code, with the same PAW files. A threshold shift is the vacuum step of a blank, which is the same stack with a layer of HfO₂, less this stack's.", "check_against_measurements": "This method missed its check: for six elements, differences between mean shifts were 0.32 V off, where 0.25 was allowed and predicting no change gives 0.44. That supports a large change's direction, and not its size. The other quantities are unchecked. No measured shift was compared for Pb. No measured shift was compared for Th.", "limits": "There is no silicon channel, gate metal or fixed charge, and the layer was put at the interface by hand. The potentials have no explicit long-range electrostatics. PET-MAD's energies favour large dipoles more than r²SCAN's do, so it probably exaggerates differences between layers. The slab's free faces can set its gap. The melt's height is fixed by an assumed volume for each oxide, which the added thickness mostly repeats.", "note": "This is one small glass. Its step scatters from glass to glass by 0.6 to 1.2 V, depending on the layer, so only the mean of many is a prediction. A state's shares are as the DFT code divides it among the atoms, and another division would give other shares.", "zero_of_the_shifts": "The blank only adds HfO₂ to HfO₂, which should shift nothing, yet its vacuum step lies 0.26 ± 0.05 V from that of the stack with no layer, for an unknown cause. So the zero of these shifts is unsure by about that much, and those from the blank were mostly more negative than the measured ones.", "threshold_shift_of_all_cells_V": {"mean": -0.705, "standard_error": 0.078, "cells": 128, "mean_from_the_stack_with_no_layer": -0.44}, "r2SCAN": {"vacuum_step_hafnia_less_silica_eV": -1.546, "slab_gap_eV": 3.383, "highest_filled_state_shares": {"Si": 0.02, "O": 0.75, "Hf": 0.02, "Th": 0.0, "Pb": 0.21}, "lowest_empty_state_shares": {"Si": 0.01, "O": 0.34, "Hf": 0.03, "Th": 0.01, "Pb": 0.61}, "threshold_shift_V": -0.387, "largest_force_left_eV_per_angstrom": 0.112, "dopants": {"Pb": {"effective_coordination_number": 3.14, "oxygen_bond_angstrom": 2.347, "share_of_its_oxygens_on_Si": 0.71, "share_of_its_oxygens_on_Hf": 0.35}, "Th": {"effective_coordination_number": 5.74, "oxygen_bond_angstrom": 2.336, "share_of_its_oxygens_on_Si": 0.15, "share_of_its_oxygens_on_Hf": 1.0}}, "Si_O_Si_bridges": 42, "oxygens_on_one_Si": 12, "O_O_bonds": 0}, "structure_from_the_learned_potentials": {"cell_angstrom": [10.5, 10.5, 30.0], "elements": "Si O O O O Si Si O O O Si O Si O O Si Si O Si Si O O O O O O O Si O O Si O O O O O O O Si O Si Si O O Si O Si O O O O Si O O O O Si O O O Si O O Si O O Si O O Si Si Si O Hf Hf O O O O O O O O Hf O Hf O O O O O Hf O Hf O Hf O O O O O Hf Hf O O Hf Hf O O O O O Hf Hf O O O O Hf Hf O O O O Hf Hf O O O O Hf Hf O O Hf Hf O Hf Hf O O O Hf O O Th O Pb O Pb Th Pb O O Pb O Pb Pb O O O O", "tags": "000001011011011100101010101100101100001101100101011011011110000110100100221222121111112221212121122121112212111222111122122112111222222112212211111111111111111111", "positions_angstrom": [[2.89, 8.423, 5.903], [7.888, 6.806, 6.251], [8.286, 2.009, 7.23], [9.665, 8.575, 5.755], [4.387, 8.602, 5.328], [0.426, 9.921, 12.712], [6.776, 9.222, 8.784], [4.401, 3.658, 10.124], [9.319, 3.491, 13.116], [8.072, 8.752, 7.921], [5.486, 1.188, 16.017], [10.22, 3.894, 9.706], [1.938, 3.24, 6.97], [7.343, 0.123, 9.304], [7.94, 5.778, 13.451], [9.49, 5.315, 9.92], [1.843, 8.073, 8.444], [3.144, 2.26, 6.49], [6.555, 6.669, 13.711], [1.388, 6.0, 6.445], [6.064, 1.891, 10.631], [4.971, 0.527, 5.738], [1.98, 9.47, 12.443], [1.742, 9.541, 5.546], [8.344, 5.073, 11.022], [8.966, 5.626, 8.439], [0.126, 6.342, 10.549], [8.141, 4.413, 12.509], [0.643, 9.047, 7.903], [0.4, 2.81, 6.666], [10.198, 1.098, 10.357], [2.182, 4.626, 6.207], [4.302, 8.987, 11.532], [6.826, 3.52, 12.62], [7.006, 9.18, 5.493], [5.868, 2.868, 6.182], [1.496, 6.551, 7.976], [10.315, 5.756, 6.147], [2.766, 8.487, 11.444], [6.29, 8.296, 9.978], [8.16, 8.385, 6.326], [7.244, 0.824, 10.72], [8.702, 1.519, 10.945], [10.125, 0.452, 6.275], [8.85, 5.644, 6.816], [10.423, 10.195, 11.134], [0.329, 9.528, 6.365], [2.195, 8.507, 9.933], [4.987, 1.571, 8.242], [0.977, 2.074, 10.837], [2.533, 6.924, 11.83], [9.874, 1.693, 7.247], [10.168, 8.808, 13.596], [6.763, 10.157, 11.808], [2.157, 7.042, 5.468], [6.299, 7.524, 12.371], [5.894, 8.762, 11.478], [1.891, 4.477, 11.094], [0.65, 5.611, 13.087], [5.635, 9.435, 7.658], [4.702, 1.822, 6.649], [6.578, 3.609, 8.544], [3.113, 8.473, 7.52], [1.276, 5.91, 11.659], [0.264, 0.774, 13.598], [1.97, 3.516, 8.555], [1.248, 3.481, 9.981], [10.328, 1.296, 8.732], [8.047, 4.34, 6.352], [5.437, 2.738, 9.353], [7.188, 3.207, 7.074], [5.518, 9.542, 6.044], [3.476, 2.178, 22.845], [10.475, 0.707, 24.238], [9.103, 5.976, 17.908], [6.971, 2.177, 22.849], [5.22, 4.665, 24.614], [5.226, 7.106, 24.665], [5.337, 8.525, 20.96], [5.227, 9.914, 24.611], [3.466, 3.386, 18.921], [0.029, 9.435, 18.608], [2.086, 8.457, 16.67], [10.434, 8.502, 20.253], [5.219, 0.482, 20.654], [0.05, 4.685, 20.494], [10.472, 4.705, 22.658], [10.47, 7.429, 22.852], [10.481, 9.956, 22.653], [8.642, 8.888, 21.002], [1.728, 9.911, 24.609], [3.628, 9.58, 20.479], [3.473, 4.706, 22.659], [3.395, 4.595, 20.495], [10.473, 2.18, 22.851], [6.86, 4.732, 20.533], [1.804, 8.731, 20.987], [3.474, 7.426, 22.855], [8.721, 4.665, 24.613], [8.711, 3.937, 21.051], [6.978, 7.424, 22.846], [3.254, 9.999, 17.187], [5.683, 7.408, 19.157], [0.464, 6.147, 17.197], [1.728, 1.853, 24.661], [3.476, 0.707, 24.236], [8.426, 2.727, 17.876], [8.72, 7.109, 24.672], [7.445, 6.281, 19.357], [9.698, 1.6, 16.904], [3.196, 5.331, 16.759], [3.48, 9.951, 22.654], [6.974, 5.959, 24.242], [8.722, 3.295, 23.14], [5.215, 3.428, 21.014], [6.972, 7.711, 14.839], [9.924, 3.953, 18.767], [8.692, 7.766, 17.095], [6.972, 0.709, 24.24], [8.723, 8.545, 23.137], [3.246, 0.358, 18.991], [1.721, 4.661, 24.613], [8.728, 9.918, 24.605], [5.014, 5.837, 20.233], [2.255, 6.71, 17.729], [1.723, 8.542, 23.137], [1.789, 0.575, 16.472], [10.056, 6.574, 19.849], [7.67, 1.238, 19.484], [5.221, 1.858, 24.668], [5.223, 3.297, 23.14], [5.226, 8.543, 23.138], [1.717, 7.104, 24.667], [6.974, 9.955, 22.656], [10.469, 5.957, 24.243], [6.996, 8.697, 16.542], [1.659, 3.58, 21.04], [1.724, 3.295, 23.138], [3.471, 5.957, 24.245], [2.078, 5.805, 19.603], [8.722, 1.858, 24.667], [6.975, 4.702, 22.658], [7.082, 10.136, 20.447], [6.771, 3.669, 18.892], [5.7, 7.098, 17.19], [10.328, 10.019, 16.415], [8.308, 4.499, 16.842], [4.673, 3.627, 12.387], [4.132, 1.742, 16.76], [0.884, 2.935, 13.403], [5.238, 2.013, 19.033], [2.124, 3.081, 17.131], [5.216, 10.049, 16.361], [6.679, 1.81, 16.953], [5.423, 5.016, 16.248], [5.322, 5.711, 14.065], [7.874, 1.274, 13.96], [9.925, 6.769, 14.526], [3.715, 8.263, 18.802], [8.13, 10.132, 15.75], [6.712, 9.142, 18.709], [5.68, 1.494, 14.477]]}, "structure_after_r2SCAN": {"cell_angstrom": [10.5, 10.5, 30.0], "elements": "Si O O O O Si Si O O O Si O Si O O Si Si O Si Si O O O O O O O Si O O Si O O O O O O O Si O Si Si O O Si O Si O O O O Si O O O O Si O O O Si O O Si O O Si O O Si Si Si O Hf Hf O O O O O O O O Hf O Hf O O O O O Hf O Hf O Hf O O O O O Hf Hf O O Hf Hf O O O O O Hf Hf O O O O Hf Hf O O O O Hf Hf O O O O Hf Hf O O Hf Hf O Hf Hf O O O Hf O O Th O Pb O Pb Th Pb O O Pb O Pb Pb O O O O", "tags": "000001011011011100101010101100101100001101100101011011011110000110100100221222121111112221212121122121112212111222111122122112111222222112212211111111111111111111", "positions_angstrom": [[2.89, 8.423, 5.903], [7.888, 6.806, 6.251], [8.286, 2.009, 7.23], [9.665, 8.575, 5.755], [4.387, 8.602, 5.328], [0.344, 9.873, 12.682], [6.776, 9.222, 8.784], [4.379, 3.65, 10.112], [9.3, 3.598, 13.107], [8.072, 8.752, 7.921], [5.311, 1.507, 15.935], [10.228, 3.904, 9.725], [1.938, 3.24, 6.97], [7.357, 0.119, 9.299], [7.89, 5.839, 13.433], [9.502, 5.331, 9.92], [1.843, 8.073, 8.444], [3.144, 2.26, 6.49], [6.504, 6.717, 13.705], [1.388, 6.0, 6.445], [6.073, 1.902, 10.617], [4.971, 0.527, 5.738], [1.92, 9.458, 12.451], [1.742, 9.541, 5.546], [8.33, 5.122, 10.997], [8.966, 5.626, 8.439], [0.136, 6.333, 10.589], [8.107, 4.488, 12.485], [0.643, 9.047, 7.903], [0.4, 2.81, 6.666], [10.189, 1.106, 10.347], [2.182, 4.626, 6.207], [4.267, 9.029, 11.546], [6.797, 3.588, 12.562], [7.006, 9.18, 5.493], [5.868, 2.868, 6.182], [1.496, 6.551, 7.976], [10.315, 5.756, 6.147], [2.739, 8.497, 11.45], [6.253, 8.32, 9.978], [8.16, 8.385, 6.326], [7.247, 0.836, 10.705], [8.701, 1.545, 10.931], [10.125, 0.452, 6.275], [8.85, 5.644, 6.816], [10.394, 10.195, 11.105], [0.329, 9.528, 6.365], [2.182, 8.514, 9.933], [4.987, 1.571, 8.242], [0.969, 2.072, 10.843], [2.547, 6.928, 11.824], [9.874, 1.693, 7.247], [10.062, 8.71, 13.451], [6.738, 10.187, 11.796], [2.157, 7.042, 5.468], [6.274, 7.575, 12.368], [5.862, 8.803, 11.473], [1.902, 4.47, 11.103], [0.728, 5.585, 13.141], [5.635, 9.435, 7.658], [4.702, 1.822, 6.649], [6.578, 3.609, 8.544], [3.113, 8.473, 7.52], [1.296, 5.898, 11.689], [0.142, 0.692, 13.629], [1.97, 3.516, 8.555], [1.257, 3.481, 9.988], [10.328, 1.296, 8.732], [8.047, 4.34, 6.352], [5.432, 2.745, 9.352], [7.188, 3.207, 7.074], [5.518, 9.542, 6.044], [3.286, 2.613, 22.775], [10.285, 1.142, 24.168], [8.915, 6.337, 17.875], [6.781, 2.612, 22.78], [5.03, 5.1, 24.545], [5.036, 7.541, 24.596], [5.142, 8.933, 20.888], [5.037, 10.349, 24.541], [3.286, 3.809, 18.825], [-0.128, 9.746, 18.534], [1.901, 8.851, 16.559], [10.256, 8.854, 20.194], [5.051, 0.875, 20.53], [-0.148, 5.037, 20.426], [10.282, 5.14, 22.588], [10.28, 7.864, 22.783], [10.29, 10.391, 22.584], [8.471, 9.295, 20.928], [1.538, 10.346, 24.539], [3.428, 9.992, 20.398], [3.283, 5.141, 22.589], [3.209, 5.011, 20.426], [10.283, 2.615, 22.782], [6.665, 5.106, 20.457], [1.612, 9.149, 20.922], [3.284, 7.861, 22.785], [8.531, 5.1, 24.543], [8.519, 4.312, 20.98], [6.788, 7.86, 22.776], [3.052, 10.404, 17.099], [5.476, 7.797, 19.108], [0.299, 6.537, 17.199], [1.538, 2.288, 24.591], [3.286, 1.142, 24.166], [8.256, 3.064, 17.795], [8.529, 7.544, 24.603], [7.251, 6.647, 19.278], [9.442, 1.917, 16.737], [2.98, 5.707, 16.661], [3.29, 10.386, 22.584], [6.784, 6.394, 24.172], [8.532, 3.73, 23.07], [5.014, 3.816, 20.93], [6.835, 7.757, 14.865], [9.771, 4.259, 18.702], [8.512, 8.092, 17.034], [6.782, 1.144, 24.17], [8.533, 8.98, 23.068], [3.045, 0.761, 18.91], [1.531, 5.096, 24.544], [8.537, 10.353, 24.536], [4.843, 6.234, 20.204], [2.102, 7.118, 17.646], [1.533, 8.977, 23.067], [1.558, 0.967, 16.425], [9.864, 6.917, 19.808], [7.505, 1.587, 19.376], [5.031, 2.293, 24.598], [5.032, 3.732, 23.07], [5.036, 8.978, 23.069], [1.527, 7.539, 24.597], [6.784, 10.39, 22.587], [10.279, 6.392, 24.173], [6.798, 8.95, 16.446], [1.486, 3.99, 20.975], [1.534, 3.73, 23.068], [3.28, 6.392, 24.175], [1.94, 6.243, 19.526], [8.531, 2.293, 24.597], [6.785, 5.138, 22.588], [6.905, 10.507, 20.352], [6.609, 4.016, 18.829], [5.42, 7.451, 17.149], [10.146, 10.321, 16.32], [8.128, 4.864, 16.799], [4.631, 3.704, 12.396], [3.94, 2.062, 16.66], [0.819, 2.879, 13.401], [5.039, 2.405, 18.933], [1.887, 3.529, 17.089], [5.049, 10.378, 16.301], [6.485, 2.174, 16.861], [5.236, 5.33, 16.277], [5.27, 5.745, 14.023], [7.708, 1.501, 13.886], [9.915, 6.765, 14.512], [3.517, 8.672, 18.737], [7.926, 10.368, 15.628], [6.561, 9.476, 18.623], [5.505, 1.78, 14.384]]}, "run_times": ["melt and quench of 2 cells with the learned potential PET-MAD, 64 runs (162 atoms): 2,107 to 6,017 s each on 4 vCPUs (AMD EPYC, Intel Xeon).", "r²SCAN relaxation, 128 runs (162 atoms): 150 to 1,161 s each on 16 vCPUs (AMD EPYC, Intel Xeon).", "HSE06 single point, 4 runs (162 atoms): 513 to 1,019 s each on 16 vCPUs (AMD EPYC, Intel Xeon)."]}